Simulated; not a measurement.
{"formula": "Cu2InGaTe2Se2", "space_group": "C2", "property": "Seebeck coefficient against doping and temperature", "of": {"carriers": "electrons"}, "method": {"name": "Boltzmann equation at a constant relaxation time, on HSE06's bands with spin–orbit coupling, as our own script fitted them to its levels and r²SCAN's", "program": "The DFT code and BoltzTraP2 26.3.1", "known_error": "In our tests on 16 doped crystals with gaps under 1 eV in r²SCAN, it missed 66 measured coefficients by 20 μV/K in the median, and nine in ten by under 70."}, "notes": ["BoltzTraP2 interpolated the bands from 273 k-points that symmetry leaves distinct, and misses further points near the edges by about 1 meV.", "Each mass is that of one parabolic band with as many electrons and the same conductivity or Seebeck coefficient.", "The values without an axis are for grains of all orientations side by side. In so low a symmetry the axes are the conductivity's principal ones, which are found anew at each doping and temperature.", "While one sign of carrier conducts, the coefficient depends on how the relaxation time changes with energy, and not on its length. The second set of values has scattering in proportion to the density of states, which in doped crystals missed measurements by more, nearly always falling short, and sometimes had the wrong sign.", "Doping only moves the Fermi level in the static crystal's bands, which is crude at 10²¹ per cm³. Phonon drag and polarons are left out, and whether the crystal can be so doped or so heated isn't calculated.", "The remaining notes are on the crystal's structure and ground state.", "r²SCAN+rVV10 puts Cu's and Ag's filled d levels too high, so such a compound's gap is typically 0.6 to 1.1 eV too narrow, and can close.", "With spin–orbit coupling a gap in r²SCAN+rVV10 is usually too narrow, so it needn't be nearer the real one than the gap without."], "caution": "Some of these results are doubtful; see the notes after them.", "values": {"net_doping_per_cm3": [1e+18, 1e+19, 1e+20, 1e+21], "seebeck_coefficient_microvolt_per_K": {"300 K": [-207, -66, -37, null], "600 K": [-296, -130, -73, null], "900 K": [-364, -192, -109, null]}, "seebeck_coefficient_with_scattering_by_density_of_states_microvolt_per_K": {"300 K": [-159, -24, 24, null], "600 K": [-234, -65, 24, null], "900 K": [-286, -105, 13, null]}, "seebeck_coefficient_by_axis_microvolt_per_K": {"best conducting": {"300 K": [-206, -65, -36, null], "600 K": [-295, -129, -73, null], "900 K": [-362, -191, -111, null]}, "second": {"300 K": [-207, -65, -39, null], "600 K": [-296, -130, -77, null], "900 K": [-365, -193, -115, null]}, "third": {"300 K": [-208, -66, -36, null], "600 K": [-298, -131, -70, null], "900 K": [-364, -191, -101, null]}}, "conductivity_over_relaxation_time_1e18_per_ohm_m_s": {"300 K": [0.25, 2.1, 12, null], "600 K": [0.22, 1.9, 12, null], "900 K": [0.19, 1.7, 11, null]}, "conductivity_over_relaxation_time_by_axis_1e18_per_ohm_m_s": {"best conducting": {"300 K": [0.28, 2.3, 13, null], "600 K": [0.24, 2.1, 12, null], "900 K": [0.21, 1.8, 12, null]}, "second": {"300 K": [0.25, 2.1, 12, null], "600 K": [0.22, 1.9, 12, null], "900 K": [0.19, 1.7, 11, null]}, "third": {"300 K": [0.23, 2.0, 11, null], "600 K": [0.21, 1.8, 11, null], "900 K": [0.18, 1.6, 10, null]}}, "undoped_seebeck_coefficient_microvolt_per_K": {"600 K": -456, "900 K": -309}, "undoped_seebeck_coefficient_with_scattering_by_density_of_states_microvolt_per_K": {"600 K": -710, "900 K": -475}, "undoped_seebeck_coefficient_by_axis_microvolt_per_K": {"best conducting": {"600 K": -362, "900 K": -261}, "second": {"600 K": -548, "900 K": -358}, "third": {"600 K": -482, "900 K": -318}}, "undoped_conductivity_over_relaxation_time_1e18_per_ohm_m_s": {"600 K": 0.00068, "900 K": 0.02}, "undoped_conductivity_over_relaxation_time_by_axis_1e18_per_ohm_m_s": {"best conducting": {"600 K": 0.00079, "900 K": 0.023}, "second": {"600 K": 0.00063, "900 K": 0.019}, "third": {"600 K": 0.00062, "900 K": 0.019}}, "undoped_carriers_of_each_sign_per_cm3": {"600 K": 2400000000000000.0, "900 K": 8.6e+16}, "fermi_level_above_the_conduction_band_bottom_eV": {"300 K": [0.02, 0.15, 0.45, null], "600 K": [-0.04, 0.12, 0.43, null], "900 K": [-0.13, 0.08, 0.39, null]}, "conductivity_mass_in_electron_masses": {"300 K": [0.11, 0.13, 0.23, null], "600 K": [0.13, 0.15, 0.24, null], "900 K": [0.15, 0.17, 0.26, null]}, "seebeck_mass_in_electron_masses": {"300 K": [0.1, 0.1, 0.27, null], "600 K": [0.11, 0.12, 0.27, null], "900 K": [0.12, 0.14, 0.29, null]}, "highest_power_factor_over_relaxation_time_1e10_W_per_m_K2_s": {"300 K": 2.2, "600 K": 8.0, "900 K": 17}, "doping_at_that_power_factor_per_cm3": {"300 K": 1e+20, "600 K": 2e+20, "900 K": 2e+20}, "seebeck_coefficient_at_that_power_factor_microvolt_per_K": {"300 K": -38, "600 K": -71, "900 K": -98}, "with_a_coefficient_of_at_least_100_microvolt_per_K": {"highest_power_factor_over_relaxation_time_1e10_W_per_m_K2_s": {"300 K": 1.2, "600 K": 3.3, "900 K": 16}, "doping_at_that_power_factor_per_cm3": {"300 K": 2e+18, "600 K": 2e+19, "900 K": 2e+20}, "seebeck_coefficient_at_that_power_factor_microvolt_per_K": {"300 K": -144, "600 K": -100, "900 K": -100}}, "gap_of_these_bands_eV": 0.84}, "structure": {"cell": {"a": 8.336, "b": 11.744, "c": 5.893, "beta": 134.89}, "sites": [["Cu", "2a", 0, 0, 0], ["Cu", "2b", 0, 0.2748, 0.5], ["In", "2a", 0, 0.5055, 0], ["Ga", "2b", 0, 0.769, 0.5], ["Te", "4c", 0.2236, 0.1433, 0.9858], ["Se", "4c", 0.2354, 0.8826, 0.4725]], "relaxed_in": "r²SCAN+rVV10", "starting_structure": "a calculated one from the Materials Project"}, "ground_state": {"method": "r²SCAN+rVV10", "program": "dft", "energy_above_hull_meV_per_atom": 34, "magnetic_order": "none"}, "notes_on_the_results": {"notes": ["The bands are r²SCAN's, corrected by a fit to HSE06's own levels at 39 k-points. Near the edges the fit misses a point that is left out of it by about 7 meV, on average.", "The bands have a gap of 0.84 eV, against a gap of 0.26 eV in r²SCAN with spin–orbit coupling. HSE06 was made self-consistent on a thin k-mesh, which can widen a narrow gap by about 0.05 eV.", "Within 0.3 eV of their bottom, the conduction bands have minima at Γ (one valley).", "The undoped values hang on the gap, and the coefficient above all on the assumption that electrons and holes have the same relaxation time. At 600 and 900 K they hold only for a perfect crystal, since a real one's defects can outnumber so few carriers. At 300 K the gap is too wide for the sums to give them.", "A null Seebeck coefficient at one doping is where the Fermi level would lie over 0.5 eV beyond the gap, which wasn't calculated.", "The highest power factor is sought among the dopings of 10¹⁷ to 10²¹ per cm³ that give the coefficient the carriers' own sign, and leave the Fermi level within 0.5 eV of the gap. At 300, 600 and 900 K it is still rising at one of those limits. At 300, 600 and 900 K its coefficient is under 100 μV/K in size, so the carriers' own conduction of heat would leave a poor thermoelectric."]}, "run_times": {"this_property": ["r²SCAN single point, 2 runs (8 atoms): 21 s (48 k-points) and 23 s (200 k-points) on 4 vCPUs.", "r²SCAN single point with band energies (8 atoms, 128 k-points, bands at 180 k-points): 18 s on 16 vCPUs (AMD EPYC).", "r²SCAN single point with band energies (8 atoms, 128 k-points, bands at 5 k-points): 15 s on 4 vCPUs (AMD EPYC).", "r²SCAN+SOC single point with band energies, 6 runs (8 atoms, 96 k-points): from 24 s (bands at 8 k-points) to 59 s (bands at 90 k-points) on 16 vCPUs (AMD EPYC), summing to 4.7 min.", "Gaussian-process model of a hybrid's correction to the bands, 3 runs: 2 to 3 s each on 4 vCPUs, summing to 7 s.", "HSE06+SOC single point with band energies, 2 runs (8 atoms, 16 k-points, light settings): 4.0 min (bands at 13 k-points) and 4.3 min (bands at 18 k-points) on 16 vCPUs (AMD EPYC).", "BoltzTraP2, band interpolation and Boltzmann transport (8 atoms, 10 bands, 273 irreducible k-points): 17 s on 4 vCPUs (Intel Xeon).", "BoltzTraP2, band interpolation and search for valleys (8 atoms, 10 bands, 273 irreducible k-points): 20 s on 4 vCPUs (Intel Xeon).", "Together these used 3.7 vCPU-hours."]}}